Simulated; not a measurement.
{"formula": "Cd4SeF6", "space_group": "R-3m", "property": "orbital make-up of the electronic states", "method": {"name": "r²SCAN, with Löwdin's projections of the states", "program": "our DFT code", "known_error": "In our tests on 61 crystals, our DFT code and VASP agreed within 0.05 eV on a centre and 1 point on a share nine times in ten, but another choice of orbitals often changes a share by 10 to 60% of itself, and typically moves a centre by 0.1 eV, or by 0.3 for an early metal's d and 0.7 for a metal's p."}, "notes": ["Our DFT code projects the states on free atoms' orbitals, made orthogonal by Löwdin's method, and our own script averages over energy, so counts and shares are approximate.", "A shell's centre is the mean energy of the middle 80% of its filled states, over all its element's atoms, and its marks are the means around their 10% and 90% points. Its count includes its share of the bonds, so a formally empty shell has one too.", "What a shell has below the lowest energy that is counted, as in the 2s bands of N, O and F, is left out, so its count can be short.", "In our tests against measurement (in arXiv:1505.05245 and arXiv:2007.11150), r²SCAN put the d states of Zn and Cd 1.6 to 3.2 eV too high.", "Energies are from the valence-band top, and states are counted down to −12 eV, or −17 for Cd 4d. A shell may have gaps between its marks, so its centre is a mean and needn't be a level. Weight in a distant band can pull a mark far out, and the centre too.", "The shares of the highest filled and the lowest empty state are means over any states that are degenerate with them. Those within 0.3 eV can differ, since a flatter band nearby can outweigh that state.", "These states are calculated without spin–orbit coupling, which would split Se 4p."], "caution": "Some of these results are doubtful; see the notes after them.", "structure": {"cell": {"a": 3.891, "c": 37.386}, "sites": [["Cd", "6c", 0, 0, 0.2071], ["Cd", "6c", 0, 0, 0.3773], ["Se", "3a", 0, 0, 0], ["F", "6c", 0, 0, 0.1459], ["F", "6c", 0, 0, 0.2677], ["F", "6c", 0, 0, 0.4389]], "relaxed_in": "r²SCAN", "starting_structure": "a calculated one from the Alexandria database"}, "values": {"filled_shells": {"Cd 4d": {"electrons_per_atom": 10.0, "centre_eV": -7.9, "lower_mark_eV": -8.4, "upper_mark_eV": -6.2}, "Se 4p": {"electrons_per_atom": 5.2, "centre_eV": -2.12, "lower_mark_eV": -5.4, "upper_mark_eV": -0.5}, "F 2p": {"electrons_per_atom": 5.8, "centre_eV": -4.71, "lower_mark_eV": -7.2, "upper_mark_eV": -3.4}}, "shares_within_0.3_eV_of_the_valence_band_top_percent": {"Se 4p": 93, "Cd 4d": 4, "F 2p": 1, "the rest": 2}, "shares_within_0.3_eV_of_the_conduction_band_bottom_percent": {"Se 4p": 6, "F 2p": 2, "the rest": 92}, "shares_of_the_highest_filled_state_percent": {"Se 4p": 95, "Cd 4d": 4, "the rest": 1}, "shares_of_the_lowest_empty_state_percent": {"the rest": 100}}, "ground_state": {"method": "r²SCAN", "program": "our DFT code", "energy_above_hull_meV_per_atom": 34, "magnetic_order": "none"}, "notes_on_the_results": {"notes": ["The rest of the states lies in shells that aren't named, such as most elements' outer s, or in no orbital, as between the atoms. At the conduction-band bottom it is so large that the named shells are a poor description. Most metals' empty p shells aren't projected on, so their neighbours' counts and shares take in part of that weight.", "The remaining notes are on the crystal's structure and ground state.", "Learned potentials relaxed some other structures of this formula and put them higher, and DFT didn't calculate them, so one may still be lower.", "At its size, the gap in r²SCAN is typically 20 to 40% too narrow, by our tests, and can be under half the real one."]}, "run_times": {"this_property": ["Our DFT code, r²SCAN single point with density of states (11 atoms, 9×9×9 k-mesh, 17×17×17 k-mesh for the density of states): 65 s on 16 vCPUs (Intel Xeon)."]}}